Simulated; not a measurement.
{"formula": "Ta5Zn", "space_group": "Cmmm", "property": "Bader charges", "method": {"name": "r²SCAN, with Bader's analysis of the density", "program": "our DFT code", "known_error": "In our tests on over 100 crystals, our DFT code's and VASP's mean charges of an element differed by 0.01 e in the median, and by about 0.3 e at most, in perchlorates, where our DFT code's match a calculation with all the electrons."}, "notes": ["Sites are numbered by element in the order of the structure's list, and are given only where an element's atoms differ by 0.05 e or more.", "A Bader charge is not an oxidation state: in a salt it's usually smaller, and in an alloy it also counts how the atoms share the space.", "Our own script averages the atoms' charges, and gives any maximum of the density on a bond between two like atoms of a non-metal or metalloid to those atoms.", "Electrons between the atoms, as in an electride, count as an atom's unless the density has a maximum there.", "The values leave out spin–orbit coupling."], "caution": "The crystal's structure or ground state is in some doubt; see the notes after the results.", "structure": {"cell": {"a": 3.465, "b": 13.432, "c": 4.477}, "sites": [["Ta", "2a", 0, 0, 0], ["Ta", "4i", 0, 0.3354, 0], ["Ta", "4j", 0, 0.1628, 0.5], ["Zn", "2c", 0.5, 0, 0.5]], "relaxed_in": "r²SCAN", "starting_structure": "a calculated one from the Alexandria database"}, "values": {"mean_charges_e": {"Ta": 0.14, "Zn": -0.68}, "charges_of_unlike_sites_e": {"Ta1": 0.26, "Ta2": 0.04, "Ta3": 0.17}, "mean_basin_volumes_Å3": {"Ta": 17.7, "Zn": 15.6}}, "ground_state": {"method": "r²SCAN", "program": "our DFT code", "energy_above_hull_meV_per_atom": 90, "magnetic_order": "none"}, "notes_on_the_results": {"notes": ["The remaining notes are on the crystal's structure and ground state.", "Another structure of this formula, one from Alexandria in space group P4/mmm, lies 35 meV per atom below the crystal."]}, "run_times": {"this_property": ["Our DFT code, r²SCAN single point with Bader charges (6 atoms, 900 k-points): 49 s on 4 vCPUs (Intel Xeon)."]}}